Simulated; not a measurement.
{"material": "amorphous Si₀.₉Sn₀.₁O₂ on monolayer MoSe₂", "family": "amorphous insulators on monolayer channels", "design": {"channel": "MoSe2", "host": "Si", "guest": "Sn", "share": 0.1, "nitrogen": 0}, "what": "one periodic stack of amorphous Si₀.₉Sn₀.₁O₂ and monolayer MoSe₂, with two interfaces", "formula": "Mo12Sn5H8O96Se24Si41", "method": "A stack is periodic, with one perfect trigonal prismatic sheet of 12 formula units between the two faces of a film of the insulator. The film was melted and quenched alone by the learned potential PET-MAD, with every mass set to 25 u, and four hydrogens on each face, which extra anions balance (two H₂O in an oxide). Restraints kept it within 21 Å, the anions apart, and each hydrogen on an anion near its face. That potential, with D3's dispersion, laid the sheet on the film and set the stack's height. Then r²SCAN+rVV10 relaxed its atoms for up to about eight steps at Γ, and r²SCAN at one other k-point lined up the sheet and the film's middle by the potentials at their atoms. The insulator's edges are medians over 6 cells of the glass alone, which PET-MAD quenched and r²SCAN relaxed. They are from PBE0 with 1/ε∞ of exact exchange, in one snapshot of PET-MAD's zero-point and 300 K vibrations. The sheet is cut from the 2H crystal, as r²SCAN+rVV10 relaxes that. Its edges are the free sheet's in HSE06, each moved as spin–orbit coupling moves r²SCAN's. The code is our DFT code, but for the crystal, the spin–orbit shifts and the glass's ε∞, which are VASP's.", "check_against_measurements": {"summary": "This method failed its check, against 20 barriers for holes by photoemission on MoS₂ and WS₂ of one or more layers. A change of insulator was 1.31 eV off (root mean square), where 0.5 was allowed and predicting no change gives 1.28. The values were 1.0 eV off, and the worst, one each of TiO₂ and ZnO, 2.5 eV. Three changes of channel on silica were 0.95 eV off, against 0.57. Six conduction edges by internal photoemission were from 0.4 eV too low to 1.4 eV too high. These figures are from before hydrogen was tethered to the anions in the melt. The channel's gap, which the barrier for electrons subtracts, is unchecked, as are the density, the permittivity and the bonds.", "properties": {}}, "caveats": ["The barriers rest on the dipoles of the film's faces, which the potential and the assumed amount of hydrogen set, and the standard errors leave that out. The potential feels no long-range field, and nothing keeps a film unpolarised. So a stack's barriers are for the film's middle, between faces whose own can differ by 2 eV. An insulator that is grown on a sheet may meet it quite differently, and its screening of the sheet's gap isn't included.", "A stack has a gap if r²SCAN gives it over 0.3 eV at its one k-point. The others are averaged in, and the mean is unsound if they are the majority.", "By our own rule, a cell is partly crystallised if its cations' strongest Bragg peak is over half a perfect crystal's. Glassy ones have 0.15 to 0.4 of it, and some lie between.", "The hybrid's gaps of these glasses can miss those of real films by about 2 eV either way. Silica's is 9.9 eV against a measured 8.9 (Afanas'ev and Stesmans, 2000).", "The quick quench leaves defects in some films, such as molecules of water, or silicon with under four anions."], "this_stack": {"electron_barrier_ev": null, "hole_barrier_ev": null, "r2scan_gap_at_one_k_point_ev": 0.09}, "mean_of_all_stacks": {"electron_barrier_ev": null, "hole_barrier_ev": null, "percent_with_a_gap": 43.75}, "partly_crystallised": false, "strongest_bragg_peak_of_the_cations": 0.158, "closest_pair_across_without_hydrogen": {"atoms": "Se–O", "angstrom": 3.0}, "hydrogens_on_no_anion": 0, "oxygens_with_two_or_more_hydrogens": 0, "silicons_with_under_four_anions": 0, "quench_ps": 13.8, "structure_from_learned_potential": {"lattice_angstrom": [[11.46, 0.0, 0.0], [-5.73, 9.924, 0.0], [0.0, 0.0, 26.052]], "sites_fractional": [["Mo", 0.1716, 0.6882, 0.0606], ["Se", 0.8408, 0.3561, 0.9977], ["Se", 0.8377, 0.3541, 0.1253], ["Mo", 0.3388, 0.0218, 0.0607], ["Se", 0.0042, 0.6878, 0.9974], ["Se", 0.0063, 0.6886, 0.1249], ["Mo", 0.1717, 0.1881, 0.0624], ["Se", 0.8393, 0.8552, 0.9977], ["Se", 0.8394, 0.8552, 0.1253], ["Mo", 0.3389, 0.5236, 0.0614], ["Se", 0.0075, 0.1902, 0.9994], ["Se", 0.0047, 0.188, 0.126], ["Mo", 0.5055, 0.8548, 0.0603], ["Se", 0.1713, 0.5205, 0.9975], ["Se", 0.1725, 0.5238, 0.1251], ["Mo", 0.5063, 0.3557, 0.0614], ["Se", 0.1716, 0.0226, 0.9977], ["Se", 0.1726, 0.0202, 0.1249], ["Mo", 0.6728, 0.6891, 0.0616], ["Se", 0.3389, 0.3556, 0.9993], ["Se", 0.3393, 0.3573, 0.1242], ["Mo", 0.8398, 0.0218, 0.0614], ["Se", 0.5062, 0.6881, 0.9972], ["Se", 0.5058, 0.6902, 0.1248], ["Mo", 0.6727, 0.189, 0.0606], ["Se", 0.3385, 0.8553, 0.9969], ["Se", 0.3388, 0.8548, 0.1238], ["Mo", 0.8396, 0.5219, 0.0617], ["Se", 0.5058, 0.1895, 0.9972], ["Se", 0.5059, 0.1886, 0.1237], ["Mo", 0.0054, 0.8545, 0.0614], ["Se", 0.673, 0.5222, 0.9984], ["Se", 0.6723, 0.5219, 0.1251], ["Mo", 0.0059, 0.3556, 0.0622], ["Se", 0.6741, 0.0227, 0.997], ["Se", 0.6713, 0.0213, 0.1235], ["Si", 0.7785, 0.6002, 0.3955], ["Si", 0.0793, 0.1834, 0.8585], ["O", 0.149, 0.1268, 0.2386], ["O", 0.6984, 0.2081, 0.3998], ["O", 0.2363, 0.1289, 0.4274], ["O", 0.6489, 0.1319, 0.4952], ["O", 0.9845, 0.971, 0.3908], ["O", 0.2668, 0.3412, 0.5937], ["O", 0.7597, 0.6721, 0.3463], ["O", 0.7572, 0.1072, 0.2385], ["Si", 0.115, 0.5089, 0.3787], ["O", 0.1222, 0.8441, 0.8633], ["O", 0.7688, 0.9949, 0.3593], ["O", 0.8245, 0.1951, 0.7065], ["O", 0.6414, 0.2193, 0.6567], ["O", 0.3275, 0.8097, 0.5772], ["Sn", 0.1701, 0.1885, 0.5403], ["O", 0.2399, 0.2686, 0.6908], ["O", 0.6789, 0.5987, 0.4395], ["O", 0.2829, 0.5334, 0.782], ["O", 0.5662, 0.0519, 0.7368], ["O", 0.4021, 0.2158, 0.6317], ["O", 0.8444, 0.9236, 0.7355], ["Si", 0.6086, 0.9374, 0.3598], ["Si", 0.2608, 0.8039, 0.6329], ["O", 0.7369, 0.8273, 0.6362], ["O", 0.3507, 0.7353, 0.8539], ["O", 0.3337, 0.9642, 0.7795], ["O", 0.1473, 0.8396, 0.6156], ["O", 0.9369, 0.8969, 0.2733], ["O", 0.181, 0.4738, 0.3297], ["O", 0.5649, 0.4844, 0.5257], ["Si", 0.0417, 0.9051, 0.8328], ["O", 0.9906, 0.7415, 0.3183], ["O", 0.4076, 0.2779, 0.226], ["O", 0.211, 0.2764, 0.8952], ["Si", 0.4685, 0.3454, 0.7732], ["O", 0.7365, 0.6769, 0.7584], ["O", 0.7936, 0.2933, 0.571], ["Si", 0.6671, 0.1158, 0.6898], ["O", 0.8338, 0.2657, 0.8226], ["O", 0.065, 0.4836, 0.8455], ["Si", 0.3216, 0.1864, 0.6853], ["O", 0.5382, 0.6869, 0.8033], ["O", 0.4779, 0.3494, 0.4389], ["O", 0.5455, 0.9557, 0.4126], ["O", 0.5493, 0.6998, 0.7009], ["O", 0.5021, 0.4778, 0.7403], ["O", 0.4208, 0.5985, 0.2781], ["O", 0.0204, 0.8606, 0.7713], ["O", 0.6922, 0.7555, 0.5241], ["Si", 0.5825, 0.099, 0.438], ["Si", 0.9857, 0.3506, 0.8076], ["O", 0.5566, 0.8478, 0.2441], ["O", 0.8865, 0.418, 0.657], ["O", 0.5771, 0.0182, 0.3153], ["O", 0.2297, 0.388, 0.2343], ["O", 0.0235, 0.4119, 0.7433], ["O", 0.6773, 0.4223, 0.6018], ["O", 0.9644, 0.1735, 0.4162], ["Si", 0.5366, 0.4975, 0.4648], ["Sn", 0.4828, 0.3667, 0.5856], ["O", 0.9332, 0.671, 0.4157], ["Si", 0.8698, 0.92, 0.6749], ["Si", 0.9261, 0.0673, 0.37], ["Si", 0.9482, 0.3389, 0.6891], ["O", 0.4221, 0.2235, 0.7333], ["Si", 0.7494, 0.3427, 0.6216], ["O", 0.4893, 0.3718, 0.8956], ["O", 0.3822, 0.5263, 0.873], ["O", 0.9997, 0.1286, 0.3152], ["O", 0.0687, 0.268, 0.8109], ["O", 0.7349, 0.9903, 0.5598], ["O", 0.5063, 0.0425, 0.22], ["O", 0.1921, 0.6558, 0.6591], ["O", 0.3632, 0.9188, 0.6732], ["Si", 0.6309, 0.397, 0.8671], ["Si", 0.4781, 0.6232, 0.6482], ["O", 0.1774, 0.0501, 0.3269], ["O", 0.0107, 0.0621, 0.502], ["Si", 0.4102, 0.9323, 0.7335], ["Si", 0.8447, 0.7331, 0.2913], ["O", 0.3144, 0.3399, 0.309], ["Si", 0.2173, 0.3617, 0.6508], ["O", 0.8247, 0.3829, 0.4718], ["Si", 0.3846, 0.626, 0.8272], ["Si", 0.744, 0.9713, 0.6189], ["Sn", 0.2354, 0.796, 0.8195], ["O", 0.19, 0.5097, 0.4311], ["O", 0.067, 0.3391, 0.6544], ["O", 0.4469, 0.1075, 0.4443], ["O", 0.3489, 0.3193, 0.8125], ["O", 0.8341, 0.6283, 0.2451], ["O", 0.967, 0.8631, 0.6622], ["Sn", 0.7578, 0.6667, 0.5742], ["Si", 0.2748, 0.2756, 0.2505], ["O", 0.6392, 0.9934, 0.6512], ["Si", 0.8617, 0.8203, 0.7744], ["Si", 0.4001, 0.7345, 0.5523], ["O", 0.8953, 0.0569, 0.6453], ["Si", 0.3594, 0.3749, 0.8704], ["O", 0.9389, 0.124, 0.8906], ["O", 0.1078, 0.0638, 0.8416], ["O", 0.5992, 0.3735, 0.8058], ["O", 0.5481, 0.7832, 0.3422], ["Si", 0.8104, 0.3656, 0.4087], ["Si", 0.9167, 0.1082, 0.4731], ["O", 0.9533, 0.4042, 0.3824], ["Si", 0.3794, 0.1976, 0.4574], ["O", 0.9122, 0.2247, 0.5061], ["O", 0.3858, 0.7843, 0.7477], ["Si", 0.6007, 0.0041, 0.2548], ["O", 0.6928, 0.7298, 0.2685], ["O", 0.2037, 0.3394, 0.4938], ["O", 0.2923, 0.594, 0.5255], ["O", 0.8728, 0.8394, 0.8378], ["Si", 0.5788, 0.6371, 0.7517], ["O", 0.1097, 0.6709, 0.77], ["O", 0.5477, 0.5431, 0.624], ["Si", 0.6739, 0.8807, 0.5126], ["O", 0.3518, 0.2064, 0.5202], ["Si", 0.5631, 0.738, 0.2838], ["Si", 0.1164, 0.9514, 0.6371], ["O", 0.1607, 0.8821, 0.3971], ["O", 0.68, 0.2968, 0.8878], ["O", 0.7507, 0.5512, 0.8784], ["O", 0.1191, 0.0518, 0.5943], ["Si", 0.0534, 0.7361, 0.3724], ["O", 0.7432, 0.4463, 0.3835], ["O", 0.1365, 0.6567, 0.3691], ["O", 0.3208, 0.5185, 0.6664], ["Si", 0.2753, 0.4944, 0.4773], ["O", 0.4281, 0.546, 0.4568], ["Si", 0.2851, 0.4629, 0.2918], ["O", 0.4746, 0.7158, 0.6027], ["O", 0.2096, 0.0304, 0.686], ["Si", 0.1432, 0.01, 0.3872], ["O", 0.5134, 0.8299, 0.5107], ["Si", 0.0608, 0.0398, 0.2879], ["Si", 0.7937, 0.2604, 0.5115], ["O", 0.7674, 0.9739, 0.4657], ["Sn", 0.2146, 0.6099, 0.73], ["H", 0.7577, 0.6092, 0.2241], ["H", 0.8264, 0.1115, 0.2609], ["H", 0.4897, 0.3485, 0.2409], ["H", 0.4727, 0.0957, 0.2358], ["H", 0.7394, 0.2817, 0.8619], ["H", 0.7516, 0.6281, 0.8629], ["H", 0.9982, 0.5034, 0.8587], ["H", 0.876, 0.1457, 0.8735]]}, "structure_after_r2scan": {"lattice_angstrom": [[11.46, 0.0, 0.0], [-5.73, 9.924, 0.0], [0.0, 0.0, 26.052]], "sites_fractional": [["Mo", 0.188, 0.7291, 0.0591], ["Se", 0.8552, 0.4001, 0.9958], ["Se", 0.8535, 0.3989, 0.1244], ["Mo", 0.3584, 0.0684, 0.0596], ["Se", 0.0217, 0.7333, 0.9957], ["Se", 0.0238, 0.7342, 0.124], ["Mo", 0.1885, 0.2298, 0.0603], ["Se", 0.8539, 0.8991, 0.9957], ["Se", 0.8538, 0.8996, 0.1242], ["Mo", 0.3583, 0.5707, 0.0592], ["Se", 0.0251, 0.2362, 0.9966], ["Se", 0.0228, 0.2334, 0.1245], ["Mo", 0.5195, 0.8994, 0.0588], ["Se", 0.1876, 0.5637, 0.9952], ["Se", 0.1895, 0.5659, 0.1239], ["Mo", 0.5195, 0.399, 0.0599], ["Se", 0.1885, 0.065, 0.9959], ["Se", 0.1894, 0.0637, 0.1236], ["Mo", 0.6883, 0.7305, 0.06], ["Se", 0.3543, 0.3998, 0.9968], ["Se", 0.3548, 0.4021, 0.1228], ["Mo", 0.8592, 0.0693, 0.0594], ["Se", 0.524, 0.7343, 0.995], ["Se", 0.523, 0.7349, 0.1235], ["Mo", 0.6899, 0.2299, 0.0594], ["Se", 0.3534, 0.8992, 0.995], ["Se", 0.3538, 0.8981, 0.1231], ["Mo", 0.8581, 0.5685, 0.0603], ["Se", 0.5239, 0.2336, 0.996], ["Se", 0.5251, 0.2336, 0.1232], ["Mo", 0.0188, 0.8991, 0.0599], ["Se", 0.6885, 0.5647, 0.9963], ["Se", 0.6881, 0.5647, 0.1239], ["Mo", 0.0195, 0.3998, 0.0605], ["Se", 0.6901, 0.0655, 0.9948], ["Se", 0.6887, 0.0637, 0.1226], ["Si", 0.7792, 0.5969, 0.3964], ["Si", 0.0787, 0.1625, 0.8596], ["O", 0.138, 0.1255, 0.2381], ["O", 0.7001, 0.2044, 0.4013], ["O", 0.237, 0.1272, 0.427], ["O", 0.6492, 0.1279, 0.4965], ["O", 0.9842, 0.9689, 0.3907], ["O", 0.2575, 0.3316, 0.5941], ["O", 0.7582, 0.6676, 0.3473], ["O", 0.769, 0.1093, 0.2408], ["Si", 0.1157, 0.5078, 0.3791], ["O", 0.1138, 0.8185, 0.8639], ["O", 0.7639, 0.9832, 0.3605], ["O", 0.8136, 0.1798, 0.7081], ["O", 0.6333, 0.2036, 0.6555], ["O", 0.3256, 0.8006, 0.5788], ["Sn", 0.1668, 0.1821, 0.5399], ["O", 0.2346, 0.2578, 0.6907], ["O", 0.6807, 0.594, 0.4413], ["O", 0.2782, 0.5175, 0.7815], ["O", 0.556, 0.04, 0.7376], ["O", 0.3918, 0.2003, 0.6303], ["O", 0.8386, 0.903, 0.7373], ["Si", 0.605, 0.9324, 0.3601], ["Si", 0.2535, 0.794, 0.6331], ["O", 0.7278, 0.8112, 0.6378], ["O", 0.3439, 0.7148, 0.8547], ["O", 0.3221, 0.9456, 0.7809], ["O", 0.1428, 0.8317, 0.6135], ["O", 0.9318, 0.8938, 0.2746], ["O", 0.1808, 0.4749, 0.3292], ["O", 0.5628, 0.4794, 0.5272], ["Si", 0.036, 0.882, 0.8333], ["O", 0.9891, 0.7391, 0.3182], ["O", 0.3904, 0.2765, 0.2183], ["O", 0.2103, 0.2544, 0.8966], ["Si", 0.4619, 0.3249, 0.7728], ["O", 0.7294, 0.6561, 0.7592], ["O", 0.795, 0.2888, 0.5725], ["Si", 0.6568, 0.101, 0.6904], ["O", 0.8323, 0.2395, 0.8231], ["O", 0.0555, 0.4591, 0.8474], ["Si", 0.3128, 0.1723, 0.6842], ["O", 0.5329, 0.6688, 0.8046], ["O", 0.4779, 0.3462, 0.4399], ["O", 0.5442, 0.9517, 0.4134], ["O", 0.5411, 0.682, 0.7026], ["O", 0.495, 0.4592, 0.7416], ["O", 0.4153, 0.6006, 0.2736], ["O", 0.014, 0.8378, 0.7718], ["O", 0.6944, 0.7504, 0.5248], ["Si", 0.583, 0.0954, 0.4392], ["Si", 0.9849, 0.3293, 0.8077], ["O", 0.5633, 0.8526, 0.2436], ["O", 0.8774, 0.4047, 0.6605], ["O", 0.5801, 0.0186, 0.3157], ["O", 0.2176, 0.3877, 0.233], ["O", 0.0187, 0.3913, 0.7448], ["O", 0.6707, 0.4099, 0.6028], ["O", 0.9575, 0.1683, 0.4166], ["Si", 0.5368, 0.4939, 0.4659], ["Sn", 0.4772, 0.3546, 0.5857], ["O", 0.9347, 0.6713, 0.4158], ["Si", 0.8612, 0.9014, 0.6763], ["Si", 0.9214, 0.062, 0.3706], ["Si", 0.9387, 0.3227, 0.6908], ["O", 0.4139, 0.205, 0.732], ["Si", 0.744, 0.3313, 0.623], ["O", 0.4888, 0.3567, 0.8952], ["O", 0.3748, 0.5051, 0.873], ["O", 0.9928, 0.1257, 0.3157], ["O", 0.0696, 0.2488, 0.8121], ["O", 0.7341, 0.9817, 0.5624], ["O", 0.5248, 0.0563, 0.2197], ["O", 0.1832, 0.6462, 0.6594], ["O", 0.3536, 0.9084, 0.6742], ["Si", 0.6253, 0.371, 0.8661], ["Si", 0.4681, 0.6067, 0.6499], ["O", 0.1751, 0.052, 0.326], ["O", 0.0108, 0.0566, 0.5003], ["Si", 0.4007, 0.9188, 0.7341], ["Si", 0.8417, 0.7297, 0.2922], ["O", 0.3128, 0.3422, 0.3053], ["Si", 0.2074, 0.3484, 0.6511], ["O", 0.8266, 0.379, 0.4733], ["Si", 0.3785, 0.6065, 0.8276], ["Si", 0.737, 0.9564, 0.6214], ["Sn", 0.2295, 0.775, 0.8196], ["O", 0.1922, 0.5074, 0.4308], ["O", 0.0561, 0.3235, 0.6549], ["O", 0.4481, 0.1052, 0.4449], ["O", 0.3437, 0.2977, 0.813], ["O", 0.8323, 0.6264, 0.2455], ["O", 0.9591, 0.8468, 0.6609], ["Sn", 0.756, 0.6545, 0.5721], ["Si", 0.2635, 0.2754, 0.2478], ["O", 0.6298, 0.9767, 0.6531], ["Si", 0.8557, 0.7986, 0.7754], ["Si", 0.3971, 0.7245, 0.5538], ["O", 0.887, 0.0409, 0.649], ["Si", 0.3563, 0.3556, 0.8706], ["O", 0.9401, 0.1057, 0.8929], ["O", 0.1041, 0.0411, 0.8426], ["O", 0.5924, 0.3494, 0.805], ["O", 0.5396, 0.7783, 0.3411], ["Si", 0.8121, 0.362, 0.4103], ["Si", 0.9139, 0.1023, 0.4736], ["O", 0.9546, 0.4019, 0.3835], ["Si", 0.3788, 0.1939, 0.4577], ["O", 0.9122, 0.2182, 0.5081], ["O", 0.3796, 0.7711, 0.7473], ["Si", 0.6112, 0.0094, 0.2555], ["O", 0.6878, 0.7231, 0.2695], ["O", 0.2067, 0.3343, 0.4928], ["O", 0.2894, 0.5861, 0.5258], ["O", 0.8677, 0.8172, 0.8389], ["Si", 0.5722, 0.6184, 0.7527], ["O", 0.1038, 0.6472, 0.7707], ["O", 0.531, 0.5198, 0.6276], ["Si", 0.6731, 0.8744, 0.5145], ["O", 0.3495, 0.2005, 0.5207], ["Si", 0.56, 0.7368, 0.2827], ["Si", 0.1076, 0.9401, 0.6356], ["O", 0.1621, 0.8824, 0.3954], ["O", 0.6624, 0.2617, 0.8874], ["O", 0.7543, 0.52, 0.8778], ["O", 0.1093, 0.042, 0.5935], ["Si", 0.0537, 0.7352, 0.3721], ["O", 0.7451, 0.4432, 0.3852], ["O", 0.1361, 0.6551, 0.3695], ["O", 0.3081, 0.5063, 0.6686], ["Si", 0.2759, 0.4898, 0.4771], ["O", 0.4304, 0.5447, 0.4575], ["Si", 0.2816, 0.4649, 0.2894], ["O", 0.4684, 0.7002, 0.604], ["O", 0.1975, 0.0175, 0.6854], ["Si", 0.1433, 0.0098, 0.3864], ["O", 0.5125, 0.8218, 0.5132], ["Si", 0.0549, 0.0382, 0.2881], ["Si", 0.7948, 0.2558, 0.513], ["O", 0.7643, 0.9685, 0.4674], ["Sn", 0.2127, 0.5943, 0.7284], ["H", 0.7534, 0.6048, 0.2257], ["H", 0.8374, 0.1137, 0.2638], ["H", 0.4772, 0.3453, 0.2307], ["H", 0.4751, 0.0917, 0.2373], ["H", 0.7231, 0.2472, 0.8634], ["H", 0.7585, 0.6006, 0.8644], ["H", 0.9881, 0.482, 0.8573], ["H", 0.8755, 0.1246, 0.8756]]}, "definitions": "The barrier for holes is the channel's valence edge less the insulator's, and that for electrons is the insulator's conduction edge less the channel's. By our own rule, the glass's valence edge passes over one filled level for every 20 anions, which in oxides usually puts it 0.2 to 0.7 eV under the highest, and with nitrogen can put it further. Its conduction edge passes over up to as many empty levels that are spread over fewer than ten atoms.", "notes_on_the_results": {"why_null": "Most of this design's stacks have no gap, so charge can cross their interfaces and pin the line-up. The mean barriers are left null, as are those of each stack with no gap."}, "run_times": ["r²SCAN and HSE06 on the channel in our DFT code, 2 runs (3 to 12 atoms): 10 to 58 s each on 16 vCPUs (AMD EPYC).", "melt, quench and vibrations of the glass with PET-MAD, 6 runs (117 atoms): 1,488 to 1,783 s each on 4 vCPUs (Intel Xeon).", "r²SCAN relaxation of the glass in our DFT code, 6 runs (117 atoms): 205 to 580 s each on 16 vCPUs (AMD EPYC, Intel Xeon).", "levels of the glass in our DFT code, once with HSE06 and twice with dielectric-dependent PBE0, 6 runs (117 atoms): 222 to 464 s each on 16 vCPUs (AMD EPYC).", "melt and quench of the film with PET-MAD, 16 runs (150 atoms): 1,483 to 2,950 s each on 4 vCPUs (AMD EPYC, Intel Xeon).", "relaxation of the sheet on the film with PET-MAD and D3, 16 runs (186 atoms): 388 to 868 s each on 4 vCPUs (AMD EPYC, Intel Xeon).", "r²SCAN+rVV10 relaxation of the stack in our DFT code, 16 runs (186 atoms): 90 to 1,015 s each on 16 vCPUs (AMD EPYC, Intel Xeon)."]}